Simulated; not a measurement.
{"formula": "BaHfN2", "space_group": "P4/nmm", "property": "point defect", "of": {"defect": "C on N's site", "site": ["N", "2a", 0.75, 0.25, 0]}, "method": {"name": "HSE06 supercell at one k-point, with the atoms held where r²SCAN left them after a search in PBEsol, and corrected for its size", "program": "VASP 6.6.1, with our DFT code for the band gap and the permittivities, and pydefect 0.10.1 for the correction", "known_error": "Only two deep acceptors' levels were checked, which were 0.06 and 0.13 eV deeper than measured."}, "notes": ["Only the nearest neighbours are listed, so longer bonds may be left out.", "The remaining notes are on the crystal's structure and ground state.", "The gap in r²SCAN is typically 20 to 30% too narrow, by our tests."], "structure": {"origin_choice": 2, "cell": {"a": 4.132, "c": 8.394}, "sites": [["Ba", "2c", 0.25, 0.25, 0.3486], ["Hf", "2c", 0.25, 0.25, 0.9145], ["N", "2a", 0.75, 0.25, 0], ["N", "2c", 0.25, 0.25, 0.679]], "relaxed_in": "r²SCAN", "starting_structure": "a calculated one from the Materials Project"}, "values": {"host_band_gap_eV": 2.29, "stable_charges": [0, -1], "transition_levels": [{"charges": "0/-1", "above_valence_band_eV": 0.49, "below_conduction_band_eV": 1.79}]}, "ground_state": {"method": "r²SCAN", "program": "our DFT code", "energy_above_hull_meV_per_atom": 0, "magnetic_order": "none"}, "notes_on_the_results": {"notes": ["Charges from +1 to −1 were calculated, in a supercell of 64 atoms whose images lie 11.7 Å apart. There, at one mean-value k-point, away from Γ, VASP relaxed seven defect structures with PBEsol, and then, with r²SCAN, the best at each charge that the defect held. A relaxation stops, often at its first step in the second functional, once it is predicted to gain under 4 meV more in the first or 8 meV in the second, and that gain is counted. One that runs out of steps may have up to 50 meV left. The size correction (after Kumagai and Oba) uses a static permittivity of 20 to 31 by axis. Of two sites it is on the one that is lowest at a charge of −1, by 0.78 eV in PBEsol. Its other charges were started only there, and on another site its levels may differ.", "VASP then ran HSE06 on three of the defect's structures and on the perfect cell, with the atoms held. Those are the states that were stable in r²SCAN or might become so, and the hybrid hasn't tested any other charge. The valence-band top is the perfect cell's highest level, moved by r²SCAN's step from its k-point to the true top, and the gap of 2.3 eV is HSE06's by our DFT code. These values leave out spin–orbit coupling, which narrows the ground state's gap by 0.07 eV.", "As the Fermi level rises through the gap, the defect's charge goes from 0 to −1. (0/−1) lies 0.49 eV above the valence-band top and 1.79 eV below the conduction-band bottom. No positive state was found to be stable in the gap (though the crossing (+1/0) lies only 0.06 eV inside the valence band).", "Counting from the valence-band top, the study from r²SCAN's energies, in the same gap, has (0/−1) at 0.65 eV. Not all of that study's levels are settled.", "At a charge of −1, it has 4 Hf at 2.19 Å, where N had 4 Hf at 2.19 Å. At a charge of 0, with one unpaired electron and 32% of the atoms' spin on one C, it has 4 Hf at 2.21 Å, where N had 4 Hf at 2.19 Å."]}, "run_times": {"this_property": ["Our DFT code, r²SCAN single point (8 atoms, 64 k-points): 10 s on 4 vCPUs (Intel Xeon Platinum 8488C).", "Our DFT code, HSE06 single point with band energies (8 atoms, 64 k-points, bands at 1 k-point): 25 s on 16 vCPUs (AMD EPYC).", "Our DFT code, r²SCAN single point with band energies (8 atoms, 128 k-points, bands at 4 k-points): 8 s on 4 vCPUs (AMD EPYC).", "Our DFT code, r²SCAN DFPT Γ-point phonons, permittivity and Born charges with their ground state (8 atoms, 100 k-points, further k-points of its own for the field's response): 25 s on 16 vCPUs (AMD EPYC).", "pydefect, finite-size charge corrections, 11 runs: 2 s each on 4 vCPUs (Intel Xeon), summing to 22 s.", "Its runs, timed or not, include those on the perfect crystal, and the semilocal search for the defect's structures."]}}